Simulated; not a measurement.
{"formula": "NiNb2O6", "space_group": "Pbcn", "property": "relaxed structure and ground state", "method": {"name": "LAK", "program": "VASP 6.6.1", "in_general": "The crystal is relaxed with density functional theory in VASP, a plane-wave PAW code, using LAK, a meta-GGA functional, with spin. DFT starts from a learned potential's guess (PET-MAD or PET-OMat) where that lies near the starting structure, and from the starting structure too where the guess goes far. A few collinear magnetic orders are tried wherever a moment survives, and the relaxation keeps the starting symmetry unless such an order lowers it. All this is at 0 K, for perfectly ordered crystals, without zero-point energy, spin–orbit coupling, a Hubbard U or long-range dispersion forces. VASP gives the energies, forces and stresses, and our own optimiser moves the atoms and the cell, with the stress corrected for the finite cutoff."}, "caution": "Some of these results are doubtful; see the notes after them.", "structure": {"cell": {"a": 14.16, "b": 5.762, "c": 5.058}, "sites": [["Ni", "4c", 0, 0.1576, 0.25], ["Nb", "8d", 0.1587, 0.3141, 0.7448], ["O", "8d", 0.0784, 0.1154, 0.9099], ["O", "8d", 0.0945, 0.3925, 0.4249], ["O", "8d", 0.2445, 0.3755, 0.0773]], "relaxed_in": "LAK", "starting_structure": "a measured one from the Crystallography Open Database", "before_relaxation": {"space_group": "Pbcn", "cell": {"a": 14.032, "b": 5.687, "c": 5.033}, "sites": [["Ni", "4c", 0, 0.1554, 0.25], ["Nb", "8d", 0.1591, 0.319, 0.745], ["O", "8d", 0.079, 0.117, 0.912], ["O", "8d", 0.094, 0.391, 0.425], ["O", "8d", 0.243, 0.378, 0.078]]}}, "values": {"volume_Å3_per_atom": 11.46, "density_g_per_cm3": 5.48, "formation_energy_eV_per_atom": -2.681, "band_gap_eV": 2.78, "least_direct_gap_eV": 2.79, "magnetic_order": "ferromagnetic", "net_spin_moment_μB_per_formula_unit": 2.0, "largest_atomic_spin_moment_μB": 1.69}, "measured": ["Measured at an unlisted temperature: a = 14.032 Å, b = 5.687 Å and c = 5.033 Å (Wichmann and Müller-Buschbaum, Zeitschrift für anorganische und allgemeine Chemie, 1983; COD 2002316). The relaxed volume is 2.8% larger. In the measured cell, the relaxed fractional coordinates put every atom within 0.03 Å of its measured place."], "notes_on_the_results": {"notes": ["Relaxed NiNb₂O₆: space group Pbcn, 36 atoms in the primitive cell, 11.46 Å³ per atom, 5.48 g/cm³", "Neighbours: Ni has 6 O (2 at 2.06, 2 at 2.09 and 2 at 2.10 Å) [NiO₆ octahedron, angles 82 to 100°]. Nb has 6 O at 1.82 to 2.32 Å [NbO₆ octahedron, uneven bonds, angles 76 to 107°]. O1 has 1 Nb at 1.82 Å and 2 Ni at 2.06 and 2.09 Å. O2 has 2 Nb at 1.91 and 2.12 Å and 1 Ni at 2.10 Å. O3 has 3 Nb (1 at 1.95, 1 at 2.10 and 1 at 2.32 Å). The shortest Ni–Ni distance is 3.11 Å, Nb–Nb 3.31 Å and Ni–Nb 3.48 Å.", "Formation energy: −2.681 eV per atom, from ferromagnetic fcc Ni (space group Fm-3m), bcc Nb (space group Im-3m) and O₂ molecules.", "Magnetism: undecided, since the lowest states are too close to rank with confidence. One has opposed spins and no net moment, and the results here are for another, which is ferromagnetic, with a net moment of 2.00 μB per formula unit (μ₀M = 0.226 T). The moments within atomic spheres, whose radii are about 0.4 of each atom's shortest bond and so grow with it, are Ni 1.69, O1 0.06 μB.", "No state is clearly lower than this one, of those found from 12 collinear starts. On the structure relaxed from parallel spins, rougher runs with fewer k-points give the states these energies in meV per Ni, by the share of Ni–Ni pairs that are opposed: none at 3.11 Å, all at 4.69 Å, none at 5.06 Å and half at 7.59 Å, −2.1; none at 3.11 Å, none at 4.69 Å, none at 5.06 Å and half at 7.59 Å, −0.5; parallel, 0; none at 3.11 Å, none at 4.69 Å, none at 5.06 Å and all at 7.59 Å, 0.0; all at 3.11 Å, none at 4.69 Å, none at 5.06 Å and half at 7.59 Å, +2.0. With the full k-points, and relaxed only where that promised a gain, the best other state lies 0.4 meV per Ni lower. That is within these runs' error, and here parallel spins are shown. The gap depends on the order: in LAK and on the same k-points, the other state, with opposed spins and no net moment, has a gap that is 0.08 eV wider. The list leaves out further states, from +1.5 up.", "Band gap (LAK): 2.78 eV, indirect, from a point near k = (0, 0.33, 0.17) to a point near k = (0, 0, 0.17). Both edges belong to the minority spin. The least direct gap within one spin is 2.79 eV, at a point near k = (0, 0, 0.14). Here k is in the reciprocal axes of the conventional cell."]}, "run_times": {"this_calculation": ["The learned potential PET-OMat, first guess at the structure, which DFT may not use (36 atoms): 10 s on 4 vCPUs (AMD EPYC).", "VASP, LAK single point, 6 runs (36 atoms, light settings): from 11 min (12 k-points) to 60 min (16 k-points, spin-polarised) on 4 vCPUs, summing to 2.9 h.", "VASP, LAK single point, 14 runs (spin-polarised): from 7.0 min (36 atoms, 12 k-points, light settings) to 2.0 h (72 atoms, 8 k-points, light settings) on 16 vCPUs, summing to 12 h.", "VASP, LAK single point, 2 runs (72 atoms, spin-polarised): 5.2 h (36 k-points) and 5.4 h (32 k-points) on 32 vCPUs (AMD EPYC).", "The learned potential PET-OMat, finite-difference Hessian to precondition DFT's relaxation (36 atoms): 16 s on 4 vCPUs (AMD EPYC).", "VASP, LAK relaxation (36 atoms, 12 k-points, spin-polarised, 5 steps): 35 min on 16 vCPUs (AMD EPYC).", "VASP, LAK single point with band energies (36 atoms, 72 k-points, bands at 70 k-points, spin-polarised): 63 min on 32 vCPUs (Intel Xeon).", "Together these used 591 vCPU-hours."]}}